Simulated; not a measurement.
{"formula": "V2B3", "space_group": "Cmcm", "property": "dilute substitutional solute", "of": {"solute": "N", "on_the_site_of": "B"}, "method": {"name": "r²SCAN supercell, relaxed in a fixed cell and corrected for its strain", "program": "dft", "known_error": "In pure non-magnetic metals, plain r²SCAN missed 22 measured heats of solution by 0.13 eV on average and up to 0.5, 32 changes of volume by 0.6 Å³ and up to 3.8, with transition metals' the worst, and 18 bindings with a vacancy by 0.07 eV and up to 0.2, and all three heats at saturation were 0.3 to 0.7 eV too high; no compound was checked."}, "notes": ["One atom of N took the place of one of B in a supercell of 100 atoms that repeats every 9.4 Å, and the atoms were relaxed in the fixed cell. Each of three unlike sites was calculated.", "An element's sites are numbered in the order in which the structure lists them."], "values": {"replaces": "B", "site": ["B", "4c", 0, 0.669, 0.25], "heat_of_solution_from_its_element_eV": 1.26, "chemical_potential_of_the_replaced_atom_for_that_heat_from_its_element_eV": -0.4, "heat_of_solution_at_saturation_eV": 3.62, "change_of_volume_Å3_per_solute_atom": 2.0}, "structure": {"cell": {"a": 3.022, "b": 18.337, "c": 2.97}, "sites": [["V", "4c", 0, 0.0706, 0.25], ["V", "4c", 0, 0.7949, 0.25], ["B", "4c", 0, 0.3823, 0.25], ["B", "4c", 0, 0.4764, 0.25], ["B", "4c", 0, 0.669, 0.25]], "relaxed_in": "r²SCAN", "starting_structure": "a measured one from the Crystallography Open Database"}, "ground_state": {"method": "r²SCAN", "program": "dft", "energy_above_hull_meV_per_atom": 2, "magnetic_order": "none"}, "notes_on_the_results": {"notes": ["Its heat of solution on B3 is 1.26 eV, counted from N₂ molecules. That is for the growth of the host that favours the solute most, with a chemical potential, counted from the element at 0 K, of −0.40 eV for B, in equilibrium with solid VB₂ from the Materials Project and solid V₃B₄ from our own calculations. The heat would be 3.06 eV on B1 and 3.27 eV on B2. At saturation the heat on B3 is 3.62 eV, with chemical potentials, counted from the elements at 0 K, of −2.36 eV for N and −0.40 eV for B, in equilibrium with solid VB₂ from the Materials Project, solid V₃B₄ from our own calculations and solid BN from the Materials Project. That heat depends on how stable solid V₃B₄ really is, for which only a predicted structure was used. The higher the heat at saturation, the less dissolves there. The other elements' sites weren't calculated, and may be cheaper.", "With the N on B3, relaxing moves the nearest atoms: 2 B by 0.06 Å outwards. The N ends 0.72 Å off the site, and as nearest neighbours has 5 V at 1.78 to 2.03 Å. By the cell's stress and the host's bulk modulus, each atom of N would swell the crystal by 2.0 Å³, or 25% of a mean atom's volume. This state has no moments, and no run started with one on the solute.", "On B1 the N would change the volume by −0.9 Å³, and has 3 B at 1.64 to 1.78 Å. On B2 it would change the volume by +0.0 Å³, and has 3 B at 1.61 to 1.66 Å.", "No site between the atoms was calculated. Each cell was relaxed again after the N had been pushed 0.3 Å off its place, so that no symmetry could hold it. That gained no more than 0.02 eV. A lower form may still have been missed. Zero-point motion and the entropy of vibrations are left out."]}, "run_times": {"this_property": ["Choice of a supercell: 3 s on 16 vCPUs (AMD EPYC).", "r²SCAN single point, 9 runs: from 25 s (10 atoms, 1,800 k-points) to 5.0 min (100 atoms, 180 k-points) on 16 vCPUs (AMD EPYC), summing to 19 min.", "r²SCAN relaxation in a fixed cell, 9 runs (100 atoms, 18 k-points): from 49 s (4 steps) to 1.9 min (10 steps) on 16 vCPUs, summing to 12 min.", "Together these used 8.2 vCPU-hours.", "Its runs, timed or not, include those on the perfect crystal, but not any shared ones behind its elements' energies and its competing phases."]}}